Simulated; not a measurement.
{"film": "amorphous In–Zn oxide (In:Zn = 5:1)", "defect": "a proton", "series": "Protons in whole cells of amorphous In–Ga–Zn oxides, from film to film", "method": "Plane-wave PAW DFT in our DFT code, at the one k-point (¼, ¼, ¼) and at the film's own fixed lattice. r²SCAN found the structures, with the middle of a smooth cutoff at 330 eV in the searches and then at 540 eV. HSE06, DD-PBE0 and HISS are single points at those structures, at 510 eV. DD-PBE0 has 1/ε∞ = 0.244 of exact exchange, by the film's calculated ε∞, and HISS is a double range-separated hybrid. An even number of electrons was relaxed without spin, and then tested for a lower magnetic state in r²SCAN, but not in the hybrids. \"HSE06, relaxed\" has each structure converged again in HSE06. The search alone was at the k-point (½, ½, ½). A site is named by the metals about its O in the perfect film. The proton was relaxed from three starts on every O, and from more on the lower ones, with no anneal of the film. The hydride was relaxed in holes throughout the cell, and again about the lowest. A minimum or a hop wasn't kept if its atoms that move over 0.5 Å are 20 or more, and form a chain across the cell, and so join their own images. A glass can relax for good when it's disturbed. So at low or limiting minima the defect was undone and the film relaxed, and any gain of over 0.05 eV was added back there, and at each minimum that is nearer to that film than to the first. That test can miss a gain, so a low site may still owe some of its depth to one. It can also find a gain that a form hadn't taken, which puts that form too high. At −1, H was also searched throughout the cell as a hydroxyl beside two electrons that metals trap, mostly by drawing two metals together as the O between them made way. That search was at (¼, ¼, ¼), and passed over any form whose undoing left the glass itself lower. Each such form has its own correction for images. It had no hops, so how fast it arises is unknown. The table's energies are r²SCAN single points at 540 eV on the search's structures. An O's lowest minimum may also be one that the search for hops came upon, and the low sites were searched hardest. The cell's lowest were relaxed again at 540 eV. A linear fit of ours, of the hybrids' energies to interatomic distances, then picked any further minima of charge +1 that a hybrid might put under the lowest, and up to three of those were converged too. One was passed over if it lay in another relaxed film, or if its own or a neighbour's undoing showed a gain in r²SCAN, or by that fit one of over half its depth in a hybrid. No value is the fit's. A formation energy has the Fermi level at the same method's conduction edge, with the atoms at rest, counts O from ½O₂ and H from ½H₂, and has Kumagai and Oba's correction for a charge's images, as the mean over the cell's converged structures at that charge. The level is the Fermi level at which the lowest forms that were found at the two charges tie, wherever they lie in the cell. It's counted from that edge, so one in the gap is negative. Lengths, charges and harmonic wavenumbers are r²SCAN's. In, Ga and Zn count as bonded to O within 2.65, 2.35 and 2.5 Å, and to H within 2.45, 2.2 and 2.25. A bond to O is broken or made if it passes that by 0.15 Å on both sides.", "film's_making": "The film is modelled by 7 cubic, periodic and stoichiometric cells of 174 atoms, with no surface and no hydrogen of their own. A learned potential cooled each from a melt, at 30 K/ps from 1,900 to 700 K, at no pressure. Most compositions were cooled more slowly, but those like this one then tend to crystallise. 1 more of this film's cells was dropped for beginning to crystallise. r²SCAN relaxed the cells to zero pressure, though a cube keeps a shear stress of about 1 GPa, and aged them: it put a vacancy (neutral, and +2) or a proton at each O, or a hydride beside each metal atom, relaxed, undid that and relaxed again, and kept any form that was over 0.04 eV lower with no O–O or metal–metal bond. A wider search can still find lower ones. A sputtered or ALD film isn't made so, and its structure may differ.", "known_errors": "In six cells of different compositions, r²SCAN's search for the proton went on with more starts at every O and about 70% more hops, which lowered the lowest site in one, by 0.06 eV. An anneal by a learned potential, of 32 ps at up to 900 K, then led to a deeper site in two, by 0.12 and 0.18 eV (9 and 15% of the long-range barrier), or in all six, by up to 0.5, if changes that span the cell count. None of those cells was of lowered density. Some of a site's depth in a hybrid may be a gain of the film's that r²SCAN lacks. The remaining tests were of defects at single sites in such films. Forms in five compositions were relaxed again in cells eight times as large, in r²SCAN at the lower cutoff and with no new search. Some bare vacancies then gave their electrons to the band, and fell by 0.4 to 1.5 eV (30% of r²SCAN's gap or more), so the small cell can hold forms that a film wouldn't. They were all three neutral ones whose filled level lay within 0.3 eV of the conduction edge, three of 13 from there to 0.7, and seven of nine at +1 within 0.6, but none of 13 deeper forms. With electrons kept at the defect, 39 levels moved by 0.05 eV (root mean square; 4% of that gap), and 81 formation energies by 0.06, but 20 others, in which more than five atoms move over 0.5 Å, by 0.18 (15%). At the same structures, 16 r²SCAN levels differed in VASP by 0.04 eV, and 40 formation energies by 0.07 (root mean squares; 3 and 5% of the gap). From each method's conduction edge, 29 levels lay on average 0.57 eV higher in r²SCAN than in the RPA with G₀W₀'s edge, and 0.40 higher in HSE06 (19 and 14% of G₀W₀'s gap). DD-PBE0's and HISS's differed from the RPA's by 2 and 5% of it (root mean squares), though their gaps are 17% wider. Those tests were made before the hydroxyl was searched at −1. With about twice the starts its energy stayed within 0.05 eV at 17 of 24 sites, fell at six, by up to 0.3 eV (about 25% of r²SCAN's gap), and rose at one, by 0.4. A site then also starts from the whole cell's other minima, which lowered about one in eight, by a median of 0.3 eV and up to 1.2. Others may be missed by as much. In cells eight times as large, 20 forms with two electrons trapped beside one H were relaxed again too. Five of the nine whose filled level lay over r²SCAN's conduction edge or within 0.3 eV of it gave them to the band, but none of 11 deeper ones. With their electrons kept, their levels moved by 0.05 eV (root mean square; 3% of r²SCAN's gap). With the hydroxyl, 13 r²SCAN levels differed in VASP by 0.02 eV (2% of the gap), and 11 lay on average 0.57 eV over the RPA's, HSE06's 0.36 over, DD-PBE0's 0.04 under and HISS's 0.06 over (19, 12, 1 and 2% of G₀W₀'s gap). The correction for images puts its whole charge at the H, which by a model of two point charges lowers its level by about 0.02 eV.", "lab_check": "We found no measured thermodynamic level or formation energy of this defect in an amorphous film, so those and their trends with composition are unchecked. r²SCAN and HSE06 make H a shallow donor in crystalline ZnO, In₂O₃ and β-Ga₂O₃, as H or muonium is observed to be, while DD-PBE0 and HISS put its (+1/−1) level 0.3 eV under β-Ga₂O₃'s conduction edge. In dense amorphous InGaZnO₄ each method makes the lowest H⁺ stabler than the lowest H⁻ up to the conduction edge, in all eight cells, and in HSE06 no neutral atom was stable at any of 58 sites, as measured carriers and muons imply. A hydroxyl beside two trapped electrons, which was searched after that check, is stabler than the cell's lowest H⁺ at the edge in one of them in DD-PBE0 and HISS, and in none in r²SCAN or HSE06. With no bar set, H⁻'s filled level there (at the 50 or so sites where it stood out from the valence band) was on average 27% shallower in HSE06 than a measured state that grows with H but may be OH's, and 3 to 6% deeper in HISS and DD-PBE0. Five of hydrogen's harmonic wavenumbers in crystalline ZnO and In₂O₃ were 5.3% from measured ones in r²SCAN (root mean square, with the stretches' anharmonicity taken out), which just misses our bar of 5%. HSE06's gap of amorphous InGaZnO₄ is 21% under measured ones, and DD-PBE0's and HISS's are 8 to 9% over.", "cell": {"name": "cell 6", "atoms": "In60 Zn12 O102", "side_Å": 13.24, "film's_density_g/cm³": 6.63, "defects_per_cm³": "4e+20"}, "table_in_r²SCAN": {"columns": "the O and its metals; and at its lowest minimum, H's distances to that O and to the next in Å, the furthest move of an atom of the film in Å, and the energy. Energies are in eV, over the table's lowest.", "rows": ["72 In4 0.972 2.26 0.3 1.29", "73 In3Zn 0.984 2.04 0.6 0.92", "74 In3Zn 0.975 2.39 0.5 0.91", "75 In4 0.985 2.04 0.9 1.39", "76 In4 1.004 1.79 0.5 1.31", "77 In3Zn 0.983 1.99 0.4 0.79", "78 In3 1.003 1.70 0.5 0.69", "79 In4 1.030 1.51 0.3 1.15", "80 In2Zn 0.970 2.18 0.3 1.12", "81 In4 1.017 1.57 0.4 1.07", "82 In4 1.018 1.53 0.4 0.63", "83 In3Zn 1.009 1.64 0.8 1.19", "84 In3Zn 0.977 2.13 0.7 1.32", "85 In2Zn2 0.992 1.82 0.5 0.99", "86 In3Zn 1.002 1.66 0.3 1.16", "87 In4 0.972 2.49 0.3 1.21", "88 In4 1.002 1.60 0.4 0.97", "89 In3Zn 1.018 1.54 0.5 0.54", "90 In3Zn 0.979 1.86 0.6 1.16", "91 In3Zn 1.002 1.74 0.7 1.49", "92 In4 1.000 1.64 0.3 0.90", "93 In3 0.967 2.37 0.2 1.05", "94 In3 0.970 2.23 0.2 0.27", "95 In2Zn 1.004 1.68 0.6 0.71", "96 In4 0.991 1.63 0.7 0.59", "97 In3 0.983 1.86 0.4 0.68", "98 In3Zn 0.970 2.25 0.3 1.32", "99 In3 0.975 2.34 0.3 0.49", "100 In2Zn 1.008 1.63 0.5 0.00", "101 In3 1.022 1.53 0.8 0.66", "102 In3Zn 0.971 2.10 0.6 1.28", "103 In3Zn 0.975 2.19 0.6 1.25", "104 In4 1.000 1.67 0.6 0.86", "105 In3 0.989 1.89 0.3 0.57", "106 In3Zn 0.985 2.07 0.8 0.99", "107 In3Zn 0.968 2.49 0.9 1.07", "108 In3 0.977 2.01 0.3 1.22", "109 In4 1.004 1.63 0.6 1.30", "110 In4 1.002 1.59 0.6 1.21", "111 In4 0.990 1.78 0.6 1.06", "112 In3 0.999 1.67 0.3 0.50", "113 In3 1.013 1.61 0.4 0.54", "114 In3Zn 0.978 1.96 0.6 1.09", "115 In4 0.988 1.87 0.9 1.33", "116 In3 0.991 1.87 0.6 0.52", "117 In4 0.978 2.09 0.5 1.15", "118 In3 0.988 1.86 0.3 0.69", "119 In4 0.983 2.05 1.0 0.90", "120 In3 0.987 1.87 0.5 0.25", "121 In3 1.018 1.60 0.7 0.61", "122 In4 0.966 2.45 1.0 0.87", "123 In3 1.008 1.61 0.4 0.58", "124 In4 1.010 1.68 1.0 1.09", "125 In4 0.986 1.84 0.6 1.08", "126 In4 1.011 1.59 0.5 0.98", "127 In4 0.990 1.76 0.5 0.96", "128 In4 1.034 1.46 0.6 1.01", "129 In4 1.050 1.47 1.3 0.88", "130 In2Zn2 1.064 1.42 0.8 0.54", "131 In4 0.976 1.97 1.2 0.44", "132 In3Zn 1.012 1.60 0.9 0.58", "133 In3Zn 0.977 1.89 0.3 1.36", "134 In2Zn2 0.977 1.80 0.5 0.78", "135 In3 1.014 1.57 0.4 0.70", "136 In4 0.976 2.07 0.4 0.92", "137 In3 1.037 1.49 0.4 0.75", "138 In4 1.029 1.58 0.7 0.44", "139 In3Zn 0.981 2.24 1.1 0.97", "140 In4 0.973 2.24 0.7 0.80", "141 In3Zn 0.997 1.73 0.9 1.31", "142 In3 1.017 1.60 0.4 0.60", "143 In4 0.976 2.28 0.5 1.52", "144 InZn3 0.976 2.20 0.3 1.62", "146 In3Zn 1.027 1.54 0.7 1.11", "147 In3 0.970 2.27 1.0 0.27", "148 In3Zn 1.020 1.55 0.7 1.03", "149 In4 1.009 1.67 1.1 0.99", "150 In4 1.017 1.60 0.7 1.23", "151 In2Zn 1.006 1.75 0.7 0.63", "152 In4 0.992 1.76 0.7 0.53", "153 In3 0.971 2.24 0.5 1.12", "154 InZn3 0.968 2.54 1.1 0.89", "155 In3 0.984 1.90 0.3 0.57", "156 In3 1.026 1.58 0.6 1.13", "157 In4 1.030 1.54 0.6 0.07", "158 InZn2 0.971 2.39 1.2 0.45", "159 In4 0.976 1.92 0.4 0.81", "160 In4 0.988 1.79 0.5 1.20", "161 In3Zn 0.990 1.73 0.9 0.84", "162 In4 0.975 2.17 0.6 1.44", "163 In2Zn2 0.975 1.97 0.4 0.46", "164 In4 1.019 1.55 0.4 1.15", "165 In4 1.044 1.49 0.4 1.55", "166 In4 0.976 1.97 0.8 1.59", "167 InZn3 1.005 1.63 0.8 0.84", "168 In2Zn2 0.986 1.92 0.9 1.22", "169 In4 0.974 2.14 0.5 0.45", "170 In3 0.969 2.87 0.4 1.03", "171 In3Zn 0.973 2.38 0.6 1.18", "172 In4 0.975 1.96 0.5 0.91", "173 In4 1.021 1.54 0.4 0.69"], "mean_eV": 0.92, "standard_deviation_eV": 0.34, "mean_by_metals_eV": {"In2Zn": "0.61 at 4 sites", "In3": "0.67 at 23 sites", "In2Zn2": "0.80 at 5 sites", "In4": "1.00 at 42 sites", "In3Zn": "1.08 at 23 sites", "InZn3": "1.12 at 3 sites"}}, "O_on_which_no_minimum_was_kept": {"In2Zn2": 1}, "cell's_gap_eV": {"r²SCAN": 1.03, "HSE06": 2.03, "DD-PBE0": 2.66, "HISS": 2.93, "HSE06, relaxed": 2.12}, "lowest_at_charge_+1": [{"site": "O 100 (In2Zn)", "its_metals_in_the_perfect_film_(and_how_many_O_each_has)": "Zn at 1.90 Å (4 O), In at 2.09 Å (6 O), In at 2.22 Å (6 O)", "hydrogen_is": "a hydroxyl", "hydrogen": [{"nearest_O_Å": 1.008, "next_O_Å": 1.63, "between_those_O_Å": 2.63, "nearest_O's_metals": "Zn at 1.96 Å (4 O), In at 2.22 Å (6 O), In at 2.39 Å (6 O)", "Bader_charge_e": 0.62}], "H's_wavenumbers_cm⁻¹": [2856, 1151, 1122], "film's_change": {"furthest_move": "O by 0.50 Å", "bonds_broken": "1 In–O", "bonds_made": "1 In–O"}, "atoms_within_3.5_Å_xyz": "H 0.00 0.00 0.00; O -0.10 0.78 -0.64; O -0.04 -1.37 0.87; Zn -0.18 -0.09 -2.39; In 2.05 -1.53 0.68; In -2.47 1.02 -0.55; O -2.15 0.67 1.60; In 1.68 2.10 -0.72; O 2.65 0.50 0.74; Zn -0.85 2.18 1.54; In -1.36 -2.61 -0.39; O -0.20 -2.04 -2.26; In -1.10 -0.76 2.75; O -2.75 -1.06 -0.80; O 2.50 -0.94 -1.56; O 0.96 2.73 1.22; O -1.96 0.86 -2.67", "formation_energy_eV": {"r²SCAN": -1.76, "HSE06": -1.63, "DD-PBE0": -1.35, "HISS": -1.31, "HSE06, relaxed": -1.62}}, {"site": "O 157 (In4)", "its_metals_in_the_perfect_film_(and_how_many_O_each_has)": "In at 2.10 Å (5 O), In at 2.20 Å (6 O), In at 2.28 Å (6 O), In at 2.42 Å (6 O)", "hydrogen_is": "a hydroxyl", "hydrogen": [{"nearest_O_Å": 1.029, "next_O_Å": 1.54, "between_those_O_Å": 2.56, "nearest_O's_metals": "In at 2.15 Å (5 O), In at 2.25 Å (6 O), In at 2.64 Å (6 O)", "Bader_charge_e": 0.62}], "H's_wavenumbers_cm⁻¹": [2508, 1267, 1154], "film's_change": {"furthest_move": "O by 0.56 Å", "move_over_0.5_Å": "1 O", "bonds_broken": "1 In–O", "bonds_made": "1 In–O"}, "atoms_within_3.5_Å_xyz": "H 0.00 0.00 0.00; O 0.07 -0.89 0.51; O -0.04 1.23 -0.92; In 2.21 -1.09 0.36; In -1.29 -2.19 -0.72; Zn -0.05 0.36 -2.63; O -2.07 1.08 1.32; In -2.30 1.44 -0.88; O -2.65 -0.63 -1.08; O 2.76 0.94 0.43; Zn -0.74 2.60 1.19; In -1.14 -0.17 2.73; O -0.11 -1.61 -2.56; In 1.67 2.50 -1.05; O 2.61 -0.51 -1.87; O 1.06 3.19 0.90", "formation_energy_eV": {"r²SCAN": -1.69, "HSE06": -1.56, "DD-PBE0": -1.28, "HISS": -1.2, "HSE06, relaxed": -1.54}}], "lowest_H⁻_at_charge_−1,_from_170_starts": [{"hydrogen_is": "H on metal", "hydrogen": [{"nearest_O_Å": 2.616, "its_metals": "In at 1.85 Å (5 O), In at 1.88 Å (5 O)", "Bader_charge_e": -0.46}], "H's_wavenumbers_cm⁻¹": [1684, 846, 653], "film's_change": {"furthest_move": "O by 0.30 Å"}, "atoms_within_3.5_Å_xyz": "H 0.00 0.00 0.00; In 0.80 -1.47 0.80; In -0.39 0.55 -1.76; O -1.24 -2.20 0.66; O 0.94 -0.04 2.50; O 0.32 2.38 -1.31; O -2.39 1.00 -0.85; O 2.75 -0.62 0.42; O -0.62 -1.45 -2.44; O 1.62 0.16 -2.52; O -2.46 0.33 1.82; In -2.97 -0.84 0.06; O 1.20 -2.76 -0.93; In -0.73 1.03 3.02; Zn 2.73 0.80 1.81", "formation_energy_eV": {"r²SCAN": 1.12, "HSE06": 0.98, "DD-PBE0": 0.69, "HISS": 0.49, "HSE06, relaxed": 0.93}}, {"hydrogen_is": "H on metal", "hydrogen": [{"nearest_O_Å": 2.533, "its_metals": "Zn at 1.76 Å (4 O), In at 1.87 Å (5 O)", "Bader_charge_e": -0.46}], "H's_wavenumbers_cm⁻¹": [1558, 778, 593], "film's_change": {"furthest_move": "O by 0.66 Å", "move_over_0.5_Å": "2 O and 1 In", "bonds_broken": "1 In–O", "bonds_made": "1 In–O"}, "atoms_within_3.5_Å_xyz": "H 0.00 0.00 0.00; Zn -1.60 -0.75 -0.01; In 1.34 1.30 0.18; O -0.11 -2.21 -1.24; O -2.07 0.37 -1.60; O -0.39 2.57 0.63; O -2.34 0.48 1.32; O 0.31 -2.08 1.91; O 2.64 0.27 -1.06; In -1.21 2.20 -1.38; O 2.04 0.56 2.01; In 1.71 -1.36 -2.02; O 0.83 2.30 -1.85; Zn -1.28 -0.80 -3.01; O 0.52 -0.18 -3.33; In -1.38 1.84 2.54; In 0.87 -3.36 0.32", "formation_energy_eV": {"r²SCAN": 1.47, "HSE06": 1.44, "DD-PBE0": 1.15, "HISS": 1.1, "HSE06, relaxed": 1.38}}], "level_(+1/−1)_with_H⁻_alone_at_−1,_from_the_conduction_edge_eV": {"r²SCAN": 1.44, "HSE06": 1.3, "DD-PBE0": 1.02, "HISS": 0.9, "HSE06, relaxed": 1.27}, "methods_agree_on_its_sign": true, "lowest_hydroxyls_beside_two_trapped_electrons_at_charge_−1,_from_395_starts": [{"hydrogen_is": "a hydroxyl", "hydrogen": [{"nearest_O_Å": 0.982, "next_O_Å": 1.81, "between_those_O_Å": 2.74, "nearest_O's_metals": "Zn at 2.15 Å (4 O), In at 2.27 Å (6 O), In at 2.35 Å (5 O)", "Bader_charge_e": 0.6}], "trapped_electrons": {"of_the_highest_filled_level": "In with 4 O has 19% (and gains 0.66 e), In with 5 O has 13% (and gains 0.38 e)", "closest_of_those_metals": "In–In at 2.95 Å, against 3.75 in the perfect film"}, "H's_wavenumbers_cm⁻¹": [3397, 948, 913], "film's_change": {"furthest_move": "O by 2.40 Å", "move_over_0.5_Å": "3 O and 1 In", "bonds_broken": "5 In–O and 1 Zn–O", "bonds_made": "3 In–O and 1 Zn–O"}, "atoms_within_3.5_Å_xyz": "H 0.00 0.00 0.00; O -0.25 0.58 -0.75; O -0.20 -1.36 1.18; Zn -2.33 0.09 -0.55; O 1.48 1.33 1.37; In 1.03 2.42 -0.37; In 1.15 -0.23 -2.45; O 2.03 -1.54 -1.01; In 0.36 -2.75 -0.49; In 0.51 0.01 2.80; O -0.55 -1.77 -2.30; O -3.01 1.45 0.59; O -0.89 3.30 0.07", "formation_energy_eV": {"r²SCAN": 0.87, "HSE06": 0.73, "DD-PBE0": 0.45, "HISS": 0.54, "HSE06, relaxed": 0.67}, "notes": ["Here, in r²SCAN, the highest filled level lies over the conduction edge or within 0.3 eV of it, so in a larger cell the band may take its electrons.", "The film doesn't go back once this form is undone, but in r²SCAN stays 1.62 eV over where it began, which could hide a gain of its own."]}, {"hydrogen_is": "a hydroxyl", "hydrogen": [{"nearest_O_Å": 1.016, "next_O_Å": 1.62, "between_those_O_Å": 2.63, "nearest_O's_metals": "Zn at 2.09 Å (4 O), In at 2.19 Å (5 O), In at 2.28 Å (5 O)", "Bader_charge_e": 0.63}], "trapped_electrons": {"of_the_highest_filled_level": "In with 5 O has 16% (and gains 0.48 e), Zn with 3 O has 13% (and gains 0.32 e)", "closest_of_those_metals": "In–Zn at 2.88 Å, against 3.35 in the perfect film"}, "H's_wavenumbers_cm⁻¹": [2731, 1097, 1030], "film's_change": {"furthest_move": "O by 1.53 Å", "move_over_0.5_Å": "2 O and 1 In", "bonds_broken": "1 In–O and 1 Zn–O", "bonds_made": "2 In–O"}, "atoms_within_3.5_Å_xyz": "H 0.00 0.00 0.00; O 0.15 -0.65 0.76; O -0.12 0.81 -1.40; Zn 2.18 -0.46 1.23; In -0.91 -0.79 -2.40; O 2.69 0.66 -0.35; In -1.08 -0.68 2.58; In 0.37 -2.89 0.40; O 2.30 -2.07 0.04; O -2.73 -0.54 -1.38; In 1.73 1.79 -1.87; O 0.23 3.12 -0.07; O -1.47 1.44 2.43; In -1.23 2.57 -1.58; O 1.13 -1.28 -2.87; Zn -0.55 2.97 1.63; O -3.02 -0.93 1.46", "formation_energy_eV": {"r²SCAN": 1.02, "HSE06": 1.0, "DD-PBE0": 0.74, "HISS": 0.95, "HSE06, relaxed": 0.91}, "notes": ["Here, in r²SCAN, HSE06 and HISS, the highest filled level lies over the conduction edge or within 0.3 eV of it, so in a larger cell the band may take its electrons.", "The film doesn't go back once this form is undone, but in r²SCAN stays 0.12 eV over where it began, which could hide a gain of its own."]}], "that_level_with_the_lower_of_H⁻_and_a_hydroxyl_beside_two_trapped_electrons_eV": {"r²SCAN": 1.31, "HSE06": 1.18, "DD-PBE0": 0.9, "HISS": 0.9, "HSE06, relaxed": 1.14}, "methods_agree_on_that_one's_sign": true, "note_on_it": "In r²SCAN it rests on a shallow trap, whose electrons the band may take in a larger cell.", "notes": ["The defect was undone at 57 minima of charge +1, and the film gained under 0.05 eV at each."], "run_times": ["rough r²SCAN relaxations of a search, in our DFT code, 184 runs (174 to 175 atoms): 147 to 2,939 s each on 4 vCPUs (AMD EPYC, Intel Xeon).", "r²SCAN single points at the search's sites, with the search for lower states, in our DFT code, 5 runs (175 atoms): 1,011 to 5,133 s each on 8 vCPUs (AMD EPYC, Intel Xeon).", "r²SCAN relaxation and single point, in our DFT code, 12 runs (174 to 175 atoms): 177 to 678 s each on 8 vCPUs (AMD EPYC, Intel Xeon).", "single points in HSE06, DD-PBE0, HISS, with the search for lower states, in our DFT code (175 atoms): 1,256 s on 16 vCPUs (AMD EPYC).", "HSE06 relaxation and single point, in our DFT code (175 atoms): 702 s on 16 vCPUs (AMD EPYC).", "single points in HSE06, DD-PBE0, HISS, with the search for lower states, in our DFT code, 22 runs (174 to 175 atoms): 41 to 63 s each on one H100.", "HSE06 relaxation and single point, in our DFT code, 9 runs (174 to 175 atoms): 23 to 32 s each on one H100.", "rough r²SCAN relaxations of a search, in our DFT code (174 atoms): 41 s on 8 vCPUs (AMD EPYC).", "single points in r²SCAN, HSE06, DD-PBE0, HISS, with the search for lower states, in our DFT code (174 atoms): 137 s on one H100.", "single points in HSE06, with the search for lower states, in our DFT code (174 atoms): 40 s on one H100.", "the whole cell's rough r²SCAN force constants, by finite differences, in our DFT code, 17 runs (175 atoms): 153 to 191 s each on one H100.", "r²SCAN saddle search and single point, in our DFT code, 13 runs (175 atoms): 211 to 723 s each on 8 vCPUs (AMD EPYC, Intel Xeon).", "HSE06 saddle search and single point, in our DFT code, 13 runs (175 atoms): 31 to 104 s each on one H100.", "the molecule H₂ in each method, in our DFT code (2 atoms): 63 s on one H200.", "r²SCAN force constants by finite differences, in our DFT code, 9 runs (175 atoms): 175 to 1,040 s each on 8 vCPUs (AMD EPYC, AMD EPYC 9755, Intel Xeon)."]}